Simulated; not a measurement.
{"formula": "SrAg2Sn2", "space_group": "I4/mmm", "property": "Mössbauer parameters", "of": {"nucleus": "119Sn"}, "method": {"name": "r²SCAN", "program": "dft", "known_error": "In our tests its isomer shifts missed 27 measured ones by 0.12 mm/s on average, and its splittings were typically a quarter off, and too large for tin(II)."}, "notes": ["The parameters are for atoms at rest. Velocities are for the γ ray of 23.87 keV. The splitting has the sign of eQVzz, for the excited level's tabulated quadrupole moment Q of −132 mb (Stone, IAEA, INDC(NDS)-0833, 2021).", "The isomer shift is against CaSnO₃ or SnO₂, from the density at the nucleus by a straight line that is fitted to the measured shifts of 27 sites. How well it ranks similar crystals hasn't been tested.", "Spin–orbit coupling is left out, which can move the gradients at and beside Sn. In our tests it moved some heavy elements' by next to nothing, and Bi's in Bi₂Se₃ by over half.", "The remaining notes are on the crystal's structure and ground state.", "A crystal with this formula and space group has been made, but this one began from another, predicted structure, and needn't have the same arrangement of atoms."], "values": {"sites": {"Sn": {"isomer_shift_mm_per_s": 2.26, "quadrupole_splitting_mm_per_s": 1.06, "Vzz_1e21_V_per_m2": -12.8, "asymmetry": 0, "Vzz_axis": "along c"}}}, "structure": {"cell": {"a": 4.625, "c": 12.071}, "sites": [["Sr", "2a", 0, 0, 0], ["Ag", "4e", 0, 0, 0.3884], ["Sn", "4d", 0, 0.5, 0.25]], "relaxed_in": "r²SCAN", "starting_structure": "a calculated one from the Alexandria database"}, "ground_state": {"method": "r²SCAN", "program": "dft", "energy_above_hull_meV_per_atom": 95, "magnetic_order": "none"}, "notes_on_the_results": {"notes": ["By Löwdin's projections, Sn's valence shell holds 1.54 s and 2.85 p electrons, of which the p orbital along the axis of Vzz holds 1.13 electrons, and the two across it 0.86 each on average. These counts move charge from anions to cations, so they compare only between sites with like neighbours, and to about 0.03 electron. In our tests such counts followed large changes of a gradient, but not always those of about 10%. In a few test crystals an s electron was worth about +3.6 mm/s of shift, and a p electron −0.4.", "The remaining notes are on the crystal's structure and ground state.", "The crystal lies 95 meV per atom above another structure of this formula, a measured one (COD 7209363) in space group I4/mmm too but with its atoms arranged differently."]}, "run_times": {"this_property": ["r²SCAN single point with electric field gradients, 2 runs (5 atoms): 10 s (1,600 k-points) and 36 s (3,087 k-points) on 4 vCPUs.", "r²SCAN single point (5 atoms, 800 k-points): 21 s on 4 vCPUs (Intel Xeon).", "Together these used 4.5 vCPU-minutes."]}}